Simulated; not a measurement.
{"formula": "Ru4Rh7Pt", "space_group": "P-1", "property": "electric field gradients and quadrupole couplings", "method": {"name": "r²SCAN", "program": "dft", "known_error": "In our tests on 74 crystals, 83 quadrupole couplings of various elements lay typically 10% from the measured ones, and within 25% four times in five, though small ones can be far off."}, "notes": ["Spin–orbit coupling is left out, which can move the gradients at and beside Pt. In our tests it moved some heavy elements' by next to nothing, and Bi's in Bi₂Se₃ by over half."], "caution": "Some of these results are doubtful; see the notes after them.", "values": {"sites": null}, "structure": {"cell": {"a": 4.658, "b": 5.383, "c": 7.116, "alpha": 79.02, "beta": 71.02, "gamma": 89.99}, "sites": [["Ru", "2i", 0.0018, 0.6691, 0.3393], ["Ru", "2i", 0.5004, 0.9141, 0.3352], ["Rh", "1a", 0, 0, 0], ["Rh", "2i", 0.0051, 0.836, 0.6604], ["Rh", "2i", 0.4938, 0.4149, 0.3398], ["Rh", "2i", 0.4947, 0.7547, 0.0004], ["Pt", "1c", 0, 0.5, 0]], "relaxed_in": "r²SCAN", "starting_structure": "a calculated one from the Alexandria database"}, "ground_state": {"method": "r²SCAN", "program": "dft", "energy_above_hull_meV_per_atom": 33, "magnetic_order": "none"}, "notes_on_the_results": {"notes": ["The gradients are for atoms at rest. Vzz is the tensor's principal value of largest size, in 10²¹ V/m², and η its asymmetry. A site's number counts its element's sites in the structure's order. None is given as a value, since a gradient at Pt didn't settle.", "The gradient at Pt didn't settle, since its Vzz of about −1.05 changes by 0.37 on a coarser mesh of k-points.", "Vzz at other sites: Ru1 −1.25, Ru2 −1.26, Rh1 +1.07, Rh2 +1.07, Rh3 −0.64, Rh4 +0.45 (with η = 0.93, so of unsure sign). Vzz at Rh1 and Rh4 is unsure, since it changes much with the k-points.", "At another element's site that isn't called unsure, a coarser mesh of k-points may change the gradient by up to a quarter, or by 0.04 × 10²¹ V/m² where it is small."]}, "run_times": {"this_property": ["r²SCAN single point with electric field gradients, 2 runs (12 atoms, 800 eV cutoff): 2.0 min (540 k-points) and 3.4 min (1,152 k-points) on 16 vCPUs (Intel Xeon)."]}}